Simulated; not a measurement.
{"formula": "FeIn2Te4", "space_group": "I-4", "property": "Bader charges", "method": {"name": "r²SCAN+rVV10, with Bader's analysis of the density", "program": "our DFT code", "known_error": "In our tests on over 100 crystals, our DFT code's and VASP's mean charges of an element differed by 0.01 e in the median, and by about 0.3 e at most, in perchlorates, where our DFT code's match a calculation with all the electrons."}, "notes": ["A Bader charge is not an oxidation state: in a salt it's usually smaller, and in an alloy it also counts how the atoms share the space.", "Our own script averages the atoms' charges, and gives any maximum of the density on a bond between two like atoms of a non-metal or metalloid to those atoms.", "The values leave out spin–orbit coupling.", "The remaining notes are on the crystal's structure and ground state.", "Without a U, the gap in r²SCAN+rVV10 of a compound with moments on an open d shell can be several times too narrow.", "r²SCAN+rVV10 can choose the wrong magnetic order, or give one to a crystal that really has none."], "caution": "The crystal's structure or ground state is in some doubt; see the notes after the results.", "structure": {"cell": {"a": 6.185, "c": 12.226}, "sites": [["Fe", "2a", 0, 0, 0], ["In", "2b", 0, 0, 0.5], ["In", "2c", 0, 0.5, 0.25], ["Te", "8g", 0.2124, 0.2625, 0.8688]], "relaxed_in": "r²SCAN+rVV10", "starting_structure": "a calculated one from the Alexandria database"}, "values": {"mean_charges_e": {"Fe": 0.73, "In": 0.8, "Te": -0.58}, "mean_basin_volumes_Å3": {"Fe": 16.7, "In": 24.4, "Te": 42.1}}, "ground_state": {"method": "r²SCAN+rVV10", "program": "our DFT code", "energy_above_hull_meV_per_atom": 34, "magnetic_order": "antiferromagnetic"}, "notes_on_the_results": {"notes": ["The remaining notes are on the crystal's structure and ground state.", "Another structure of this formula, one built by analogy with a form of MnIn₂Te₄, in space group I-42m, lies 6 meV per atom below the crystal.", "In its magnetic order, a distortion strains the crystal by up to 0.6% and shifts atoms by up to 0.02 Å, which is averaged out in the structure that is given."]}, "run_times": {"this_property": ["Our DFT code, r²SCAN+rVV10 single point with Bader charges (14 atoms, 108 k-points, spin-polarised): 3.5 min on 16 vCPUs (Intel Xeon)."]}}